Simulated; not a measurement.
{"formula": "BiNiTeO6", "space_group": "P-31c", "property": "shifts of the vibrations at Γ with pressure", "method": {"name": "harmonic modes at Γ, from force constants by displacements in r²SCAN+U, in cells with 2% less and more volume, with the shape and atoms relaxed, in the same magnetic order", "program": "The DFT code, with our own scripts for the modes and their slopes", "known_error": "In our only test on a metal, Sb, the slope was nearly twice the measured one, while in 14 insulators without moments, half of 62 measured slopes, all under 10 cm⁻¹ per GPa, were met within 0.4."}, "notes": ["A Grüneisen parameter is −d ln ν/d ln V, and a slope is that times the frequency over the bulk modulus, both at zero pressure and 0 K.", "A line whose frequency is imaginary or zero is given no shift.", "In our tests, two codes' Grüneisen parameters differed by up to 0.15 for lines above 170 cm⁻¹, and mostly by up to 0.4 for those from 90 to 150, and none under 90 was compared. For a line near 90 cm⁻¹ that pressure softens fast, they were −5.9 and −4.4.", "A negative frequency is an imaginary one.", "The k-points can move a metal's low modes far: in our tests a denser mesh raised one by half in one metal, and made a large imaginary one real in another.", "The vibrations are calculated without spin–orbit coupling, which can shift them with such heavy atoms.", "The remaining notes are on the crystal's structure and ground state.", "r²SCAN+U can choose the wrong magnetic order, or give one to a crystal that really has none."], "caution": "Some of these results are doubtful; see the notes after them.", "values": {"highest_mode_slope_cm-1_per_GPa": null, "highest_mode_gruneisen_parameter": null, "least_gruneisen_parameter_of_modes_from_50_cm-1": null, "modes": [{"frequency_cm-1": -249, "symmetry": "Eu", "allowed_in": "infrared", "gruneisen_parameter": null, "slope_cm-1_per_GPa": null, "kinetic_energy_and_motion": "O 86%; stretches Ni–O"}, {"frequency_cm-1": 53, "symmetry": "A1u", "allowed_in": "neither Raman nor infrared", "gruneisen_parameter": null, "slope_cm-1_per_GPa": null, "kinetic_energy_and_motion": "Bi 93%"}, {"frequency_cm-1": 85, "symmetry": "Eu", "allowed_in": "infrared", "gruneisen_parameter": null, "slope_cm-1_per_GPa": null, "kinetic_energy_and_motion": "Bi 99%"}, {"frequency_cm-1": 104, "symmetry": "Eg", "allowed_in": "Raman", "gruneisen_parameter": null, "slope_cm-1_per_GPa": null, "kinetic_energy_and_motion": "Te 48%, O 30%, Ni 22%"}, {"frequency_cm-1": 117, "symmetry": "A2u", "allowed_in": "infrared", "gruneisen_parameter": null, "slope_cm-1_per_GPa": null, "kinetic_energy_and_motion": "Bi 51%, O 32%"}, {"frequency_cm-1": 124, "symmetry": "Eu", "allowed_in": "infrared", "gruneisen_parameter": null, "slope_cm-1_per_GPa": null, "kinetic_energy_and_motion": "Bi 54%, O 24%"}, {"frequency_cm-1": 131, "symmetry": "A2g", "allowed_in": "neither Raman nor infrared", "gruneisen_parameter": null, "slope_cm-1_per_GPa": null, "kinetic_energy_and_motion": "Te 43%, O 36%, Ni 21%"}, {"frequency_cm-1": 136, "symmetry": "Eg", "allowed_in": "Raman", "gruneisen_parameter": null, "slope_cm-1_per_GPa": null, "kinetic_energy_and_motion": "O 93%"}, {"frequency_cm-1": 195, "symmetry": "A2g", "allowed_in": "neither Raman nor infrared", "gruneisen_parameter": null, "slope_cm-1_per_GPa": null, "kinetic_energy_and_motion": "Ni 57%, Te 33%"}, {"frequency_cm-1": 199, "symmetry": "A2u", "allowed_in": "infrared", "gruneisen_parameter": null, "slope_cm-1_per_GPa": null, "kinetic_energy_and_motion": "Ni 51%, Te 28%, O 21%"}, {"frequency_cm-1": 204, "symmetry": "Eu", "allowed_in": "infrared", "gruneisen_parameter": null, "slope_cm-1_per_GPa": null, "kinetic_energy_and_motion": "O 95%"}, {"frequency_cm-1": 228, "symmetry": "A2u", "allowed_in": "infrared", "gruneisen_parameter": null, "slope_cm-1_per_GPa": null, "kinetic_energy_and_motion": "O 73%, Te 21%"}, {"frequency_cm-1": 246, "symmetry": "Eg", "allowed_in": "Raman", "gruneisen_parameter": null, "slope_cm-1_per_GPa": null, "kinetic_energy_and_motion": "O 86%"}, {"frequency_cm-1": 286, "symmetry": "A2g", "allowed_in": "neither Raman nor infrared", "gruneisen_parameter": null, "slope_cm-1_per_GPa": null, "kinetic_energy_and_motion": "O 90%"}, {"frequency_cm-1": 287, "symmetry": "A1u", "allowed_in": "neither Raman nor infrared", "gruneisen_parameter": null, "slope_cm-1_per_GPa": null, "kinetic_energy_and_motion": "O 95%"}, {"frequency_cm-1": 319, "symmetry": "Eu", "allowed_in": "infrared", "gruneisen_parameter": null, "slope_cm-1_per_GPa": null, "kinetic_energy_and_motion": "Ni 51%, Te 36%"}, {"frequency_cm-1": 324, "symmetry": "Eg", "allowed_in": "Raman", "gruneisen_parameter": null, "slope_cm-1_per_GPa": null, "kinetic_energy_and_motion": "Ni 58%, Te 25%, O 16%"}, {"frequency_cm-1": 336, "symmetry": "A1g", "allowed_in": "Raman", "gruneisen_parameter": null, "slope_cm-1_per_GPa": null, "kinetic_energy_and_motion": "O 100%"}, {"frequency_cm-1": 362, "symmetry": "Eu", "allowed_in": "infrared", "gruneisen_parameter": null, "slope_cm-1_per_GPa": null, "kinetic_energy_and_motion": "O 86%"}, {"frequency_cm-1": 380, "symmetry": "A1u", "allowed_in": "neither Raman nor infrared", "gruneisen_parameter": null, "slope_cm-1_per_GPa": null, "kinetic_energy_and_motion": "O 98%; stretches Ni–O"}, {"frequency_cm-1": 393, "symmetry": "Eg", "allowed_in": "Raman", "gruneisen_parameter": null, "slope_cm-1_per_GPa": null, "kinetic_energy_and_motion": "O 95%"}, {"frequency_cm-1": 443, "symmetry": "Eu", "allowed_in": "infrared", "gruneisen_parameter": null, "slope_cm-1_per_GPa": null, "kinetic_energy_and_motion": "O 84%; stretches Ni–O"}, {"frequency_cm-1": 460, "symmetry": "A2u", "allowed_in": "infrared", "gruneisen_parameter": null, "slope_cm-1_per_GPa": null, "kinetic_energy_and_motion": "O 64%, Ni 27%; stretches Ni–O"}, {"frequency_cm-1": 462, "symmetry": "A1g", "allowed_in": "Raman", "gruneisen_parameter": null, "slope_cm-1_per_GPa": null, "kinetic_energy_and_motion": "O 100%; stretches Ni–O"}, {"frequency_cm-1": 469, "symmetry": "Eg", "allowed_in": "Raman", "gruneisen_parameter": null, "slope_cm-1_per_GPa": null, "kinetic_energy_and_motion": "O 87%; stretches Ni–O"}, {"frequency_cm-1": 507, "symmetry": "A2g", "allowed_in": "neither Raman nor infrared", "gruneisen_parameter": null, "slope_cm-1_per_GPa": null, "kinetic_energy_and_motion": "O 79%, Ni 19%; stretches Ni–O"}, {"frequency_cm-1": 531, "symmetry": "Eu", "allowed_in": "infrared", "gruneisen_parameter": null, "slope_cm-1_per_GPa": null, "kinetic_energy_and_motion": "O 100%; stretches Te–O"}, {"frequency_cm-1": 564, "symmetry": "Eg", "allowed_in": "Raman", "gruneisen_parameter": null, "slope_cm-1_per_GPa": null, "kinetic_energy_and_motion": "O 99%; stretches Te–O"}, {"frequency_cm-1": 579, "symmetry": "A2u", "allowed_in": "infrared", "gruneisen_parameter": null, "slope_cm-1_per_GPa": null, "kinetic_energy_and_motion": "O 90%; stretches Te–O"}, {"frequency_cm-1": 586, "symmetry": "A2g", "allowed_in": "neither Raman nor infrared", "gruneisen_parameter": null, "slope_cm-1_per_GPa": null, "kinetic_energy_and_motion": "O 85%; stretches Te–O"}, {"frequency_cm-1": 620, "symmetry": "Eu", "allowed_in": "infrared", "gruneisen_parameter": null, "slope_cm-1_per_GPa": null, "kinetic_energy_and_motion": "O 93%; stretches Te–O"}, {"frequency_cm-1": 654, "symmetry": "A1u", "allowed_in": "neither Raman nor infrared", "gruneisen_parameter": null, "slope_cm-1_per_GPa": null, "kinetic_energy_and_motion": "O 100%; stretches Te–O"}, {"frequency_cm-1": 656, "symmetry": "Eg", "allowed_in": "Raman", "gruneisen_parameter": null, "slope_cm-1_per_GPa": null, "kinetic_energy_and_motion": "O 95%; stretches Te–O"}, {"frequency_cm-1": 661, "symmetry": "A1g", "allowed_in": "Raman", "gruneisen_parameter": null, "slope_cm-1_per_GPa": null, "kinetic_energy_and_motion": "O 100%; stretches Te–O"}], "bulk_modulus_GPa": 132, "percent_change_of_axes_for_1_percent_of_volume": {"a": 0.19, "c": 0.62}}, "structure": {"cell": {"a": 5.146, "c": 9.828}, "sites": [["Bi", "2b", 0, 0, 0], ["Ni", "2c", "1/3", "2/3", 0.25], ["Te", "2d", "2/3", "1/3", 0.25], ["O", "12i", 0.0077, 0.3698, 0.6408]], "relaxed_in": "r²SCAN+U (U = 2.4 eV on Ni)", "starting_structure": "a calculated one from the Alexandria database"}, "ground_state": {"method": "r²SCAN+U", "program": "dft", "energy_above_hull_meV_per_atom": 8, "magnetic_order": "ferromagnetic"}, "notes_on_the_results": {"notes": ["In frozen waves, with the same functional and other k-points, the mode nearest to the one at 249i cm⁻¹ lies at 207i, so that frequency is doubtful.", "In frozen waves, with the same functional and other k-points, the mode nearest to the one at 53 cm⁻¹ lies at 64, so that frequency is doubtful.", "The line at 462 cm⁻¹ moves too unevenly on the two sides to have a single slope. Squeezing and stretching give Grüneisen parameters of −0.71 and −0.15. Any other figure for such a line is the mean of the two sides', and counts as no value.", "The line at 53 cm⁻¹ would turn imaginary within the range of volume, so its slope holds only close to the relaxed crystal.", "If it's really a metal, free electrons largely hide the infrared lines.", "An imaginary frequency means that in r²SCAN+U the crystal would distort along that vibration. Moving the atoms along the vibration at 249i cm⁻¹ would lower the space group to Cc or C2, or further, depending on how its components are combined.", "No shift counts as a value, since the structure is unstable as calculated.", "Its harmonic spectrum, by frozen waves, has a mode of 207i cm⁻¹ at Γ, so the crystal may distort at 0 K, and all of this is for the undistorted structure. r²SCAN can invent an imaginary mode in a magnetic metal: in our test it gave a stable ferromagnet (hcp Co) a large one, in two programs.", "The remaining notes are on the crystal's structure and ground state.", "The crystal comes out as a metal with its U, which suits insulators: a U favours moments, and an order of charges or orbitals that would open a gap can be missed."]}, "run_times": {"this_property": ["r²SCAN+U relaxation in a fixed cell, 7 runs (18 atoms, 500 k-points, spin-polarised): from 21 s (1 step) to 42 s (3 steps) on 16 vCPUs (AMD EPYC), summing to 3.7 min.", "r²SCAN+U finite-difference Γ-point phonons with their ground state, 3 runs (18 atoms, 500 k-points, spin-polarised): 14 to 58 min each on 16 vCPUs, summing to 2.0 h.", "Together these used 33 vCPU-hours."]}}